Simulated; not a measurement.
{"film": "amorphous In–Zn oxide (In:Zn = 1:3)", "defect": "an oxygen vacancy", "method": "Plane-wave PAW DFT in VASP 6.6.1, with the potentials In_d, Ga_d_GW, Zn, O and H, at 450 eV, in a periodic amorphous cell of about 72 metal atoms, made self-consistent at the one k-point (¼, ¼, ¼). Each run begins with a rough one in PBEsol, which in a charged cell gives a BRMIX warning, as it starts from neutral atoms. Every run is a single point at a structure that r²SCAN relaxed in our DFT code, in a cell that a learned potential had quenched. A defect's structure is a minimum from a search about one site. It needn't be the lowest there, nor its charge the stable one. The cell has one defect for about 100 O, and a uniform background cancels any charge. Its O are matched to the perfect film's by the least movement, which also names any vacant site, and a distance from the defect is from the nearest of that site and its H. r²SCAN and LAK are meta-GGAs, and HSE06 is a screened hybrid. A quadrupole coupling, as NMR sees it, is C_Q = eQV_zz/h, where V_zz is the largest principal value in size of the electric field gradient at the nucleus, with the atoms at rest and no spin. η is that tensor's asymmetry, from 0 to 1, and near 1 the sign of C_Q means little. Q is 2.85783 for ²H, −25.58 for ¹⁷O, 772 for ¹¹⁵In, 107 for ⁷¹Ga and 122 for ⁶⁷Zn, in mb (Pyykkö, Mol. Phys. 116, 1328, 2018), the last good to 8%. The cores are frozen, so their polarisation is left out. The atoms described are any H, any hydroxyl's O, the nearest metal to any H on metal and, where electrons are trapped, the nearby metal or pair of metals whose spheres gain most s electrons in r²SCAN. Beside an H, those must also match the metals that hold the electrons in our DFT code. If that leaves no O or no metal, the most changed one is added, which is that within 4 Å whose 1s level the defect moves most, up or down. In, Ga and Zn count as bonded to O within 2.65, 2.35 and 2.5 Å, and to H within 2.45, 2.2 and 2.25, and H to O within 1.3.", "film's_making": "The film is modelled by 7 cubic, periodic and stoichiometric cells of 153 atoms, with no surface and no hydrogen of their own. A learned potential cooled each from a melt, at 30 K/ps from 1,900 to 700 K, at no pressure. Most compositions were cooled more slowly, but those like this one then tend to crystallise. 3 more of this film's cells were dropped for beginning to crystallise. r²SCAN relaxed the cells to zero pressure, though a cube keeps a shear stress of about 1 GPa, and aged them: it put a vacancy (neutral, and +2) or a proton at each O, or a hydride beside each metal atom, relaxed, undid that and relaxed again, and kept any form that was over 0.04 eV lower with no O–O or metal–metal bond. A wider search can still find lower ones. A sputtered or ALD film isn't made so, and its structure may differ.", "known_errors": "Against PySCF's r²SCAN with all electrons in 11 small molecules, the gradients at In, Ga and Zn were on average 10 to 12% too small with the usual potentials, and 2 to 4% with semicore ones, which free the next s and p shells. With either they were about 4% too small at O, and 3% too large at H. In four cells of amorphous InGaZnO₄, semicore potentials raised In's by 10%, Ga's by 9% and Zn's by 4%. No value here is corrected for that. In five defects' cells with the usual potentials, a cutoff of 600 eV or four k-points moved an element's in r²SCAN by under 1% on average. No larger cell was tried, and no second code has repeated a film.", "lab_check": "Against seven measured couplings of Zn, Ga and O in crystalline oxides and hydroxides, r²SCAN's median miss was 20%, which misses our bar of 15%, LAK's 20% and HSE06's 18%. r²SCAN's were 20 to 26% too small at three Ga, 43% at the one Zn, and up to 17% too large at three O. With semicore potentials, which we tried afterwards, its median miss was 18%. We found none at In or H, or in a film.", "series": "Quadrupole couplings: oxygen vacancies in amorphous In–Zn oxide (In:Zn = 1:3)", "cell": {"name": "cell 1, site 89", "atoms_with_no_defect": "In18 Zn54 O81", "side_Å": 12.35, "film's_density_g/cm³": 6.03}, "charge": "0", "metals_about_the_vacant_site_in_the_perfect_film": "InZn3", "atoms_within_4_Å_of_the_defect_or_described_below,_by_their_numbers_in_this_cell,_xyz_in_Å": "the vacant site: 0.00 0.00 0.00; Zn 63: 0.99 1.01 0.27; Zn 67: -1.43 1.01 -0.49; O 139: 1.63 -0.91 -0.40; In 9: -0.05 -0.91 -1.75; Zn 52: 1.19 -1.55 1.49; O 73: -2.37 0.77 1.23; O 125: -2.53 -0.34 -1.44; O 142: 1.54 1.52 2.14; O 105: 0.00 -0.91 2.91; Zn 58: -1.88 -0.84 2.29; O 78: 0.70 0.76 -2.98; O 91: 2.30 2.18 -0.61; O 95: 0.18 -3.14 1.10; O 147: -1.16 -2.82 -1.51; Zn 39: 1.29 2.50 -2.26; Zn 50: -1.70 -3.20 0.31; O 120: -0.90 3.43 1.17; O 144: -2.37 2.31 -1.91; Zn 30: -1.34 3.55 -0.82; Zn 53: 3.41 -1.86 -0.05; O 115: -3.06 -2.07 1.20; Zn 32: -2.15 2.37 2.39", "about_this_form": ["This form is a minimum in r²SCAN, but not in HSE06. Relaxing it in HSE06 in our DFT code led to another structure, with a move of 0.6 Å. All values here, HSE06's included, are at r²SCAN's structure.", "In r²SCAN this form's highest filled level lies 0.3 to 0.7 eV under the conduction edge. "], "nuclei": [{"nucleus": "¹⁷O of atom 139", "is": "the most changed O within 4 Å", "neighbours_(and_how_many_O_each_metal_has)": "Zn at 2.05 Å (4 O), Zn at 2.05 Å (4 O), Zn at 2.13 Å (3 O), In at 2.16 Å (5 O)", "from_the_defect_Å": 1.91, "in_the_perfect_film": "Zn at 2.00 Å (4 O), Zn at 2.02 Å (4 O), Zn at 2.13 Å (4 O), In at 2.16 Å (5 O)", "moved_from_there_Å": 1.43, "in_the_perfect_film_in_r²SCAN": {"C_Q_MHz": 1.84, "η": 0.97}, "C_Q_MHz": {"r²SCAN": 2.82, "LAK": 2.67, "HSE06": 2.86}, "η": {"r²SCAN": 0.4, "LAK": 0.43, "HSE06": 0.51}}, {"nucleus": "⁶⁷Zn of atom 67", "is": "a metal with a share of the trapped electrons", "neighbours": "O at 1.97, 1.99 and 2.14 Å; nearest metal Zn at 2.54 Å", "from_the_defect_Å": 1.82, "in_the_perfect_film": "O at 1.94, 1.96, 1.98 and 2.03 Å; nearest metal Zn at 2.62 Å", "moved_from_there_Å": 0.25, "s_electrons_gained_in_r²SCAN": 0.09, "in_the_perfect_film_in_r²SCAN": {"C_Q_MHz": -15.4, "η": 0.5}, "C_Q_MHz": {"r²SCAN": 15.8, "LAK": 16.6, "HSE06": 16.9}, "η": {"r²SCAN": 0.34, "LAK": 0.44, "HSE06": 0.46}}, {"nucleus": "⁶⁷Zn of atom 63", "is": "a metal with a share of the trapped electrons", "neighbours": "O at 1.96, 2.02 and 2.13 Å; nearest metal Zn at 2.54 Å", "from_the_defect_Å": 1.44, "in_the_perfect_film": "O at 1.90, 1.93, 1.96 and 2.20 Å; nearest metal Zn at 2.64 Å", "moved_from_there_Å": 0.66, "s_electrons_gained_in_r²SCAN": 0.04, "in_the_perfect_film_in_r²SCAN": {"C_Q_MHz": 25.2, "η": 0.22}, "C_Q_MHz": {"r²SCAN": 14.3, "LAK": 14.8, "HSE06": 14.8}, "η": {"r²SCAN": 0.78, "LAK": 0.87, "HSE06": 0.87}}], "other_atoms_within_4_Å": {"columns": "the atom (and its neighbours), its distance from the defect in Å, C_Q in MHz in the perfect film in r²SCAN, the same here in r²SCAN, LAK and HSE06, and η here in r²SCAN", "rows": ["In 9 (5 O) 1.98 218 180 -180 -190 1.00", "Zn 52 (4 O) 2.46 -15.2 15.0 15.4 -15.3 0.97", "O 73 (InZn3) 2.78 3.29 1.91 1.89 2.12 0.13", "O 125 (In3Zn2, was In2Zn2) 2.93 -1.49 2.00 1.95 2.04 0.53", "O 142 (InZn3) 3.05 2.77 2.07 2.04 2.08 0.54", "O 105 (InZn3) 3.05 -2.96 -1.88 -1.83 -1.97 0.72", "Zn 58 (4 O) 3.08 15.2 14.2 14.4 14.3 0.80", "O 78 (InZn3) 3.16 3.14 2.72 2.61 2.86 0.64", "O 91 (Zn4) 3.22 -1.01 -1.48 -1.36 -1.50 0.84", "O 95 (Zn4) 3.33 2.06 -2.29 -2.25 -2.34 0.17", "O 147 (In2Zn2) 3.40 -2.06 -1.83 -1.74 -1.93 0.89", "Zn 39 (4 O) 3.61 -10.9 19.3 19.6 19.5 0.91", "Zn 50 (4 O) 3.64 23.1 24.1 24.6 24.4 0.62", "O 120 (InZn3, was Zn4) 3.73 -2.26 3.48 3.39 3.54 0.27", "O 144 (InZn3) 3.82 5.18 5.37 4.97 5.62 0.82", "Zn 30 (4 O) 3.88 12.3 12.8 13.0 13.1 0.42", "Zn 53 (4 O) 3.88 15.9 -22.1 -22.3 -22.6 0.56", "O 115 (InZn3) 3.89 2.26 2.68 2.56 2.76 0.41", "Zn 32 (4 O) 4.00 16.9 -12.4 -12.6 -13.0 0.89"]}, "run_times": ["r²SCAN ground state, with core levels and field gradients, in VASP, 2 runs (152 to 153 atoms): 365 to 464 s each on 16 vCPUs (AMD EPYC).", "LAK ground state, with core levels and field gradients, in VASP (152 atoms): 725 s on 16 vCPUs (AMD EPYC).", "HSE06 ground state, with core levels and field gradients, in VASP (152 atoms): 2,567 s on 16 vCPUs (Intel Xeon)."]}